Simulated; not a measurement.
{"formula": "K2AuBr7", "space_group": "I4/mmm", "property": "electric field gradients and quadrupole couplings", "method": {"name": "r²SCAN+rVV10", "program": "dft", "known_error": "These runs use's own PAW data, which differ from the ground state's."}, "notes": ["The gradients are for atoms at rest. Vzz is the tensor's principal value of largest size. A coupling is the size of eQVzz/h, for the isotope's tabulated quadrupole moment Q (Stone, IAEA, INDC(NDS)-0833, 2021). A site's number counts its element's sites in the structure's order.", "Spin–orbit coupling is left out, which can move the gradients at and beside Au. In our tests it moved some heavy elements' by next to nothing, and Bi's in Bi₂Se₃ by over half.", "The remaining notes are on the crystal's structure and ground state.", "In our tests on compounds of Rh, Ir, Pd, Pt or Au with oxygen or a halogen, the gap in r²SCAN+rVV10 was typically 30 to 50% narrower than HSE06's, which may itself be too wide."], "values": {"sites": {"K": {"Vzz_1e21_V_per_m2": 0.007, "asymmetry": 0.0, "isotope": "39K", "quadrupole_coupling_size_MHz": 0.01, "highest_NQR_line_MHz": 0.005}, "Au": {"Vzz_1e21_V_per_m2": 5.47, "asymmetry": 0.0, "Vzz_axis": "along c", "isotope": "197Au", "quadrupole_coupling_size_MHz": 72.3, "highest_NQR_line_MHz": 36.2}, "Br1": {"Vzz_1e21_V_per_m2": 92.5, "asymmetry": 0.0, "isotope": "79Br", "quadrupole_coupling_size_MHz": 691, "highest_NQR_line_MHz": 345}, "Br2": {"Vzz_1e21_V_per_m2": 52.7, "asymmetry": 0.0, "isotope": "79Br", "quadrupole_coupling_size_MHz": 393, "highest_NQR_line_MHz": 197}, "Br3": {"Vzz_1e21_V_per_m2": 54.0, "asymmetry": 0.07, "isotope": "79Br", "quadrupole_coupling_size_MHz": 403, "highest_NQR_line_MHz": 202}}}, "structure": {"cell": {"a": 7.899, "c": 11.1}, "sites": [["K", "4d", 0, 0.5, 0.25], ["Au", "2a", 0, 0, 0], ["Br", "2b", 0, 0, 0.5], ["Br", "4e", 0, 0, 0.2705], ["Br", "8h", 0.2204, 0.2204, 0]], "relaxed_in": "r²SCAN+rVV10", "starting_structure": "a calculated one from the Alexandria database"}, "ground_state": {"method": "r²SCAN+rVV10", "program": "dft", "energy_above_hull_meV_per_atom": 72, "magnetic_order": "none"}, "notes_on_the_results": {"notes": ["By Löwdin's projections in the DFT code, Au's d orbitals hold 9.37 electrons, and dxy + dx²−y² − (dxz + dyz)/2 − dz² is −0.41, with z along the axis of Vzz. These counts move charge from anions to cations, so they compare only between sites with like neighbours, and to about 0.03 electron. A positive imbalance makes Vzz more positive, but uneven p orbitals, which aren't counted, often outweigh it.", "The gradient at Au is less sure than the known error says. Those of linear gold(I) were 11 to 38% too small, and those of square-planar gold(III) up to 1.9 mm/s off, most of all where the measured one is near zero."]}, "run_times": {"this_property": ["r²SCAN+rVV10 single point with electric field gradients (10 atoms, 5×5×5 k-mesh): 10 s on 4 vCPUs (Intel Xeon).", "r²SCAN+rVV10 single point (10 atoms, 5×5×5 k-mesh): 31 s on 4 vCPUs (Intel Xeon).", "Together these used 2.7 vCPU-minutes."]}}